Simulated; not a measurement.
{"formula": "CaCo2BP", "space_group": "I4mm", "property": "electric field gradients and quadrupole couplings", "method": {"name": "r²SCAN", "program": "dft", "known_error": "In our tests on 74 crystals, 83 quadrupole couplings of various elements lay typically 10% from the measured ones, and within 25% four times in five, though small ones can be far off."}, "notes": ["The gradients are for atoms at rest. Vzz is the tensor's principal value of largest size. A coupling is the size of eQVzz/h, for the isotope's tabulated quadrupole moment Q (Stone, IAEA, INDC(NDS)-0833, 2021).", "The remaining notes are on the crystal's structure and ground state.", "r²SCAN puts the magnetic metals Cr, Fe and Co too low in energy beside many of their compounds, so one that has been made can seem unstable, most of all where that element is among its competing phases."], "caution": "Some of these results are doubtful; see the notes after them.", "values": {"sites": {"Ca": {"Vzz_1e21_V_per_m2": -1.78, "asymmetry": 0.0, "isotope": "43Ca", "quadrupole_coupling_size_MHz": 1.75, "highest_NQR_line_MHz": 0.376}, "Co": {"Vzz_1e21_V_per_m2": 2.0, "asymmetry": 0.08, "isotope": "59Co", "quadrupole_coupling_size_MHz": 20.4, "highest_NQR_line_MHz": 4.36}, "B": {"Vzz_1e21_V_per_m2": 1.44, "asymmetry": 0.0, "Vzz_axis": "along c", "isotope": "11B", "quadrupole_coupling_size_MHz": 1.41, "highest_NQR_line_MHz": 0.706}, "P": {"Vzz_1e21_V_per_m2": -0.02}}}, "structure": {"cell": {"a": 3.599, "c": 10.374}, "sites": [["Ca", "2a", 0, 0, 0], ["Co", "4b", 0, 0.5, 0.2378], ["B", "2a", 0, 0, 0.6567], ["P", "2a", 0, 0, 0.3537]], "relaxed_in": "r²SCAN", "starting_structure": "a calculated one from the Open Quantum Materials Database"}, "ground_state": {"method": "r²SCAN", "program": "dft", "energy_above_hull_meV_per_atom": 64, "magnetic_order": "none"}, "notes_on_the_results": {"notes": ["By Löwdin's projections, B's p orbital along the axis of Vzz holds 0.77 electrons, and the two across it 0.94 each on average. These counts move charge from anions to cations, so they compare only between sites with like neighbours, and to about 0.03 electron. In our tests an imbalance of under 0.2 electron followed the gradient poorly.", "At Ca, Co and P, a coarser mesh of k-points may change the gradient by up to a quarter, or by 0.04 × 10²¹ V/m² where it is small.", "At P the asymmetry comes out as 0.00. Only Vzz is given as a value, and it shows only that the gradient is near zero, since in a metal so small a one may be mostly the k-mesh's noise."]}, "run_times": {"this_property": ["r²SCAN single point with electric field gradients, 2 runs (5 atoms): 22 s (2,700 k-points) and 28 s (6,561 k-points) on 4 vCPUs (Intel Xeon).", "r²SCAN single point (5 atoms, 1,600 k-points): 11 s on 4 vCPUs (Intel Xeon).", "Together these used 4.1 vCPU-minutes."]}}